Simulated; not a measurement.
{"formula": "TiV3Fe4", "space_group": "P4/mmm", "property": "relaxed structure and formation energy", "method": {"name": "r²SCAN", "program": "dft", "known_error": "On magnetic metals in our tests, it missed measured formation enthalpies by 0.08 eV per atom and volumes by 2% on average. Its competing phases and elements may have used any of our builds. Put on one zero, their energies agreed within 0.13 meV per atom in nine of ten, but about one magnetic run in fifty ended in another state."}, "notes": ["A learned potential took the relaxation's first steps, and DFT finished it. No distortion of lower symmetry was looked for, except any that an order of spins or orbitals brings, so the crystal may be unstable against one.", "The hull is built from a list of measured and predicted phases of these elements, in the same method. Most of those were relaxed by a learned potential and then loosely by DFT, which in a few left the potential's cell as it was.", "In our tests the cohesive energies of 22 transition metals missed by 0.4 eV per atom on average, and a compound carries its elements' errors in proportion.", "The states at the Fermi level are averaged over about 0.1 eV.", "A label such as V1 counts that element's sites, in the structure's order.", "The formation energy is relative to ω-Ti (lower in r²SCAN than its usual form), bcc V and ferromagnetic bcc Fe.", "Our list of phases has no other structure of this formula, so none was compared.", "r²SCAN puts the magnetic metals Cr, Fe and Co too low in energy beside many of their compounds, so one that has been made can seem unstable, most of all where that element is among its competing phases. In our tests, the formation energies of CoSb, Co₂P, Zr₂Co, HfCo₂, FeGe, FeSi and Cr₃Si lay about 0.1 to 0.2 eV per atom above measured ones, but those of Pt's alloys with Cr or Fe (CrPt₃, FePt, FePt₃ and Fe₃Pt) lay about as far below.", "r²SCAN can give a metal moments that are too large, or that the real one lacks, and can choose the wrong order."], "values": {"formation_energy_eV_per_atom": -0.102, "energy_above_hull_meV_per_atom": 43, "cohesive_energy_eV_per_atom": 4.77, "band_gap_eV": 0.0, "states_at_fermi_level_per_eV_per_atom": 0.73, "unenhanced_sommerfeld_coefficient_mJ_per_K2_per_mol_of_atoms": 1.73, "density_g_per_cm3": 6.82, "volume_Å3_per_atom": 12.9, "magnetic_order": "ferrimagnetic", "kind_of_order_is_decided_in_this_method": true, "net_moment_μB_per_formula_unit": 2.87, "dimensions_of_bonding": 3, "is_polar": false, "nearest_neighbours_Å": {"V–Fe": 2.52, "Ti–Fe": 2.62}, "neighbours": {"Ti": "8 Fe at 2.62 Å, 4 Ti at 2.95 Å and 2 V at 2.99 Å", "V1": "8 Fe at 2.54 Å and 6 V (2 at 2.94 and 4 at 2.95 Å)", "V2": "8 Fe (4 at 2.52 and 4 at 2.56 Å), 5 V (1 at 2.94 and 4 at 2.95 Å) and 1 Ti at 2.99 Å", "Fe1": "4 V at 2.52 Å, 4 Ti at 2.62 Å and 5 Fe (1 at 2.90 and 4 at 2.95 Å)", "Fe2": "8 V (4 at 2.54 and 4 at 2.56 Å) and 6 Fe (1 at 2.90, 1 at 2.91 and 4 at 2.95 Å)"}, "lowest_mixture_of_other_formulas": [{"formula": "V3Fe", "space_group": "P4/mmm", "share_of_atoms": 0.4, "formation_energy_eV_per_atom": -0.085, "structure_is_by_analogy": true}, {"formula": "TiFe2", "space_group": "Fd-3m", "share_of_atoms": 0.375, "formation_energy_eV_per_atom": -0.218, "structure_is_by_analogy": true}, {"formula": "VFe2", "space_group": "I4/mmm", "share_of_atoms": 0.225, "formation_energy_eV_per_atom": -0.127, "structure_is_by_analogy": true}], "energy_above_that_mixture_meV_per_atom": 43}, "structure": {"cell": {"a": 2.949, "c": 11.867}, "sites": [["Ti", "1a", 0, 0, 0], ["V", "1b", 0, 0, 0.5], ["V", "2g", 0, 0, 0.2521], ["Fe", "2h", 0.5, 0.5, 0.1334], ["Fe", "2h", 0.5, 0.5, 0.3774]], "relaxed_in": "r²SCAN", "before_relaxation": {"source": "a calculated one from the Alexandria database", "space_group": "P4/mmm", "cell": {"a": 2.892, "c": 11.623}, "sites": [["Ti", "1a", 0, 0, 0], ["V", "1b", 0, 0, 0.5], ["V", "2g", 0, 0, 0.2525], ["Fe", "2h", 0.5, 0.5, 0.1323], ["Fe", "2h", 0.5, 0.5, 0.3772]]}}, "notes_on_the_results": {"notes": ["The TiFe₂ in the mixture lies 7 meV per atom below a measured form, which is in space group P6_3/mmc (COD 1539904)."]}, "run_times": {"relaxation_and_ground_state": ["The learned potential PET-OMat, first guess at the structure, which DFT may not use (8 atoms): 9 s on 4 vCPUs (AMD EPYC).", "r²SCAN single point, 3 runs (8 atoms, spin-polarised): from 25 s (98 k-points) to 74 s (392 k-points, light settings) on 4 vCPUs (AMD EPYC), summing to 2.3 min.", "r²SCAN single point (16 atoms, 256 k-points, spin-polarised, light settings): 5.9 min on 16 vCPUs (AMD EPYC).", "r²SCAN relaxation, 4 runs (8 atoms, spin-polarised): from 14 s to 25 s (both of those: 864 k-points, 4 steps) on 16 vCPUs (AMD EPYC), summing to 74 s.", "r²SCAN single point, 43 runs (8 atoms): from 11 s (484 k-points, light settings) to 50 s (864 k-points, spin-polarised) on 4 vCPUs (AMD EPYC), summing to 19 min.", "r²SCAN single point, 18 runs (16 atoms, spin-polarised, light settings): from 12 s (242 k-points) to 31 s (256 k-points) on 16 vCPUs (AMD EPYC), summing to 5.6 min.", "r²SCAN single point with band energies (8 atoms, 864 k-points, bands at 207 k-points, spin-polarised): 24 s on 16 vCPUs (AMD EPYC).", "Together these used 4.9 vCPU-hours."]}}